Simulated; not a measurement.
{"formula": "Ru2Si3", "space_group": "Pbcn", "property": "relaxed structure and ground state", "method": {"name": "optB86b-vdW", "program": "VASP 6.6.1", "in_general": "The crystal is relaxed with density functional theory in VASP, a plane-wave PAW code, using optB86b-vdW, a nonlocal van der Waals functional, with spin. DFT starts from a learned potential's guess (PET-MAD or PET-OMat) where that lies near the starting structure, and from the starting structure too where the guess goes far. A few collinear magnetic orders are tried wherever a moment survives, and the relaxation keeps the starting symmetry unless such an order lowers it. All this is at 0 K, for perfectly ordered crystals, without zero-point energy, spin–orbit coupling or a Hubbard U. VASP gives the energies, forces and stresses, and our own optimiser moves the atoms and the cell, with the stress corrected for the finite cutoff."}, "values": {"volume_Å3_per_atom": 13.86, "density_g_per_cm3": 6.86, "formation_energy_eV_per_atom": -0.593, "band_gap_eV": 0.54, "least_direct_gap_eV": 0.54, "magnetic_order": "none"}, "structure": {"cell": {"a": 11.103, "b": 8.985, "c": 5.556}, "sites": [["Ru", "4c", 0, 0.0406, 0.25], ["Ru", "4c", 0, 0.5751, 0.25], ["Ru", "8d", 0.2458, 0.1873, 0.2369], ["Si", "8d", 0.0735, 0.2077, 0.9453], ["Si", "8d", 0.1308, 0.3936, 0.3956], ["Si", "8d", 0.18, 0.0635, 0.5877]], "relaxed_in": "optB86b-vdW", "starting_structure": "a calculated one from the Materials Project", "before_relaxation": {"space_group": "Pbcn", "cell": {"a": 11.091, "b": 8.951, "c": 5.543}, "sites": [["Ru", "4c", 0, 0.0399, 0.25], ["Ru", "4c", 0, 0.5762, 0.25], ["Ru", "8d", 0.2456, 0.1878, 0.2369], ["Si", "8d", 0.0741, 0.2056, 0.9418], ["Si", "8d", 0.1321, 0.3962, 0.3963], ["Si", "8d", 0.1797, 0.0628, 0.5868]]}}, "notes_on_the_results": {"notes": ["Relaxed Ru₂Si₃: space group Pbcn, 40 atoms in the primitive cell, 13.86 Å³ per atom, 6.86 g/cm³", "Neighbours: Ru1 has 8 Si at 2.38 to 2.75 Å and 4 Ru (2 at 2.87 and 2 at 3.03 Å). Ru2 has 6 Si (2 at 2.33, 2 at 2.38 and 2 at 2.46 Å) and 4 Ru (2 at 3.00 and 2 at 3.09 Å). Ru3 has 7 Si at 2.36 to 2.53 Å and 4 Ru (3 at 3.00 and 1 at 3.03 Å). Si1 has 5 Ru at 2.38 to 2.61 Å and 3 Si (1 at 2.65, 1 at 2.72 and 1 at 2.82 Å). Si2 has 4 Ru at 2.33 to 2.46 Å and 2 Si at 2.74 and 2.81 Å. Si3 has 5 Ru at 2.36 to 2.75 Å and 4 Si at 2.65 to 2.82 Å.", "Formation energy: −0.593 eV per atom, from hcp Ru (space group P6_3/mmc) and Si (space group Fd-3m).", "Magnetism: no moments survive from a start with parallel spins.", "Band gap (optB86b-vdW): 0.54 eV, direct, at Γ."]}, "run_times": {"this_calculation": ["The learned potential PET-MAD, first guess at the structure, which DFT may not use (40 atoms): 13 s on 4 vCPUs (AMD EPYC).", "VASP, optB86b-vdW single point, 3 runs (40 atoms): from 3.1 min (8 k-points, spin-polarised, light settings) to 6.3 min (64 k-points) on 32 vCPUs, summing to 15 min.", "The learned potential PET-OMat, finite-difference Hessian to precondition DFT's relaxation (40 atoms): 17 s on 4 vCPUs (AMD EPYC).", "VASP, optB86b-vdW relaxation (40 atoms, 24 k-points, 4 steps): 13 min on 32 vCPUs (AMD EPYC).", "VASP, optB86b-vdW single point with band energies (40 atoms, 54 k-points, bands at 73 k-points): 16 min on 32 vCPUs (AMD EPYC).", "Together these used 24 vCPU-hours."]}}